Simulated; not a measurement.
{"material": "amorphous SiO₂/largely crystalline HfO₂ with an oxide layer of 75% P and 25% Zr", "family": "dipole layers between amorphous silica and largely crystalline hafnia", "design": {"dopant": "Zr", "codopant": "P", "share": 75}, "added_cations_1e14_per_cm2": {"P": 5.44, "Zr": 1.81}, "method": "Learned potentials made this structure. NEP89 quenched the two films, and PET-MAD relaxed them, and then, with every mass set to 25 u, melted the middle of the stack at 5000 K, held it at 3200 K for 4.5 ps, cooled it to 1400 K in 9 ps and then to 100 K, and relaxed it. r²SCAN at 500 eV (PAW, Γ point, dipole correction) then relaxed it for up to 12 steps, towards 0.12 eV/Å. Atoms tagged 0 stayed where the potentials put them, and those tagged 2 moved as one body. The undoped stacks' and crystalline oxides' values were calculated beforehand in the DFT code, with the same PAW files. A threshold shift is the vacuum step of a blank, which is the same stack with a layer of HfO₂, less this stack's. In trials with P alone, no chain of bonds joined the silica to the hafnia in 3 of 16 cells. The shift of such a cell is that of two separate faces with the oxide between them, and not of a bonded gate stack.", "check_against_measurements": "This method missed its check: for six elements, differences between mean shifts were 0.32 V off, where 0.25 was allowed and predicting no change gives 0.44. That supports a large change's direction, and not its size. The other quantities are unchecked. No measured shift was compared for P. No measured shift was compared for Zr.", "limits": "There is no silicon channel, gate metal or fixed charge, and the layer was put at the interface by hand. The potentials have no explicit long-range electrostatics. PET-MAD's energies favour large dipoles more than r²SCAN's do, so it probably exaggerates differences between layers. The slab's free faces can set its gap. The melt's height is fixed by an assumed volume for each oxide, which the added thickness mostly repeats.", "note": "This is one small glass. Its step scatters from glass to glass by 0.6 to 1.2 V, depending on the layer, so only the mean of many is a prediction. A state's shares are as the DFT code divides it among the atoms, and another division would give other shares.", "zero_of_the_shifts": "The blank only adds HfO₂ to HfO₂, which should shift nothing, yet its vacuum step lies 0.26 ± 0.05 V from that of the stack with no layer, for an unknown cause. So the zero of these shifts is unsure by about that much, and those from the blank were mostly more negative than the measured ones.", "threshold_shift_of_all_cells_V": {"mean": -0.471, "standard_error": 0.108, "cells": 128, "mean_from_the_stack_with_no_layer": -0.206}, "r2SCAN": {"vacuum_step_hafnia_less_silica_eV": -1.391, "slab_gap_eV": 4.137, "highest_filled_state_shares": {"Si": 0.03, "O": 0.96, "Hf": 0.0, "P": 0.0, "Zr": 0.01}, "lowest_empty_state_shares": {"Si": 0.0, "O": 0.4, "Hf": 0.6, "P": 0.0, "Zr": 0.0}, "threshold_shift_V": -0.701, "largest_force_left_eV_per_angstrom": 0.074, "dopants": {"P": {"effective_coordination_number": 3.94, "oxygen_bond_angstrom": 1.537, "share_of_its_oxygens_on_Si": 0.29, "share_of_its_oxygens_on_Hf": 0.54}, "Zr": {"effective_coordination_number": 5.76, "oxygen_bond_angstrom": 2.1, "share_of_its_oxygens_on_Si": 0.25, "share_of_its_oxygens_on_Hf": 0.42}}, "Si_O_Si_bridges": 43, "oxygens_on_one_Si": 10, "O_O_bonds": 0}, "structure_from_the_learned_potentials": {"cell_angstrom": [10.5, 10.5, 30.0], "elements": "Si O Si Si Si O O O O Si O O Si O O O O O Si O O Si O O Si Si O Si O Si O O O O Si O O Si O Si O O O Si Si O Si Si Si O Si O O O Si O O O O O O O O Si O O O O O Si O O O Hf Hf Hf Hf Hf Hf O Hf O Hf O O O O O Hf Hf O O O O Hf O O O Hf O O O O O Hf O O O O Hf Hf Hf Hf O O O O O O O O Hf O Hf O O O Hf O O O O Hf O O O O Hf O Hf O O Hf O O P O O O O P O P O O P O P O P Zr O O Zr O O O O O O O", "tags": "111101100011101111100011001001100010010001111001001111000110010000110111121221211111212122211222211112121211212212112211112112211122112222221222111111111111111111111111111", "positions_angstrom": [[7.206, 8.672, 12.883], [5.838, 9.152, 12.197], [7.895, 5.782, 13.44], [2.119, 7.03, 9.403], [8.864, 7.868, 6.328], [8.876, 1.8, 12.386], [1.126, 5.732, 9.541], [5.533, 2.681, 6.665], [7.373, 4.471, 6.025], [2.384, 2.802, 8.881], [3.025, 10.363, 15.203], [9.462, 4.094, 10.15], [4.324, 4.61, 11.614], [10.433, 10.126, 8.556], [4.274, 9.557, 9.978], [8.764, 0.92, 9.91], [7.629, 7.109, 12.51], [3.15, 1.547, 9.588], [7.983, 7.524, 9.388], [9.747, 3.645, 5.376], [7.304, 3.575, 8.469], [9.928, 2.061, 5.756], [7.749, 4.293, 12.808], [9.36, 8.003, 10.129], [4.35, 5.27, 8.785], [6.373, 3.944, 7.176], [1.631, 7.997, 10.665], [0.784, 9.171, 7.544], [3.167, 4.187, 8.666], [0.513, 4.53, 10.42], [0.307, 5.06, 11.983], [6.188, 0.344, 5.646], [8.029, 0.079, 7.492], [1.421, 7.861, 8.229], [7.751, 2.695, 13.194], [2.064, 2.247, 7.417], [4.922, 0.519, 7.999], [4.966, 1.699, 12.146], [10.311, 8.581, 6.407], [8.949, 4.845, 6.158], [3.718, 6.763, 8.864], [1.539, 6.319, 13.808], [7.024, 6.049, 14.799], [8.473, 4.589, 8.999], [4.45, 0.597, 9.531], [1.906, 10.106, 6.861], [2.13, 1.106, 6.284], [9.071, 0.43, 11.47], [5.07, 1.144, 6.499], [5.334, 5.141, 7.516], [5.276, 8.563, 10.776], [4.378, 7.365, 11.262], [5.456, 1.168, 10.684], [7.779, 5.934, 9.55], [7.746, 10.481, 5.886], [3.649, 1.097, 5.7], [9.071, 6.394, 5.653], [5.094, 4.827, 10.173], [4.126, 3.031, 11.916], [9.815, 1.931, 7.385], [0.899, 1.515, 5.285], [3.977, 0.663, 12.951], [9.45, 4.824, 7.715], [9.256, 0.728, 8.324], [8.181, 7.773, 7.813], [7.981, 8.925, 5.446], [2.871, 5.332, 11.602], [6.316, 1.994, 12.986], [8.751, 1.072, 5.169], [0.113, 8.466, 11.069], [6.632, 8.256, 9.899], [1.248, 3.152, 9.99], [5.206, 9.073, 20.353], [7.134, 9.15, 24.402], [1.079, 0.717, 15.508], [8.884, 6.566, 23.303], [5.382, 1.314, 23.301], [1.816, 2.276, 19.349], [5.382, 6.563, 23.304], [10.379, 7.572, 12.443], [6.964, 5.099, 20.703], [4.326, 2.122, 16.58], [0.162, 10.167, 20.668], [2.067, 9.131, 20.449], [1.881, 10.445, 24.772], [8.847, 1.032, 21.103], [0.137, 5.157, 22.824], [7.111, 6.374, 19.144], [0.133, 9.152, 24.403], [1.882, 6.564, 23.308], [0.129, 10.406, 22.819], [6.176, 7.373, 16.701], [2.161, 3.876, 20.582], [3.631, 10.401, 22.817], [0.133, 3.9, 24.405], [7.134, 2.427, 23.013], [1.88, 2.75, 24.828], [8.565, 3.812, 20.54], [5.603, 7.896, 18.651], [8.492, 2.738, 17.324], [5.352, 4.038, 20.184], [8.884, 8.001, 24.83], [0.13, 6.323, 19.323], [5.382, 10.442, 24.773], [7.1, 10.228, 20.658], [0.134, 7.683, 23.013], [0.123, 3.458, 19.223], [7.021, 1.13, 19.131], [8.881, 10.443, 24.777], [3.8, 5.153, 20.672], [8.884, 1.315, 23.302], [3.633, 9.15, 24.401], [8.828, 7.525, 19.417], [1.882, 8.004, 24.831], [3.81, 1.216, 19.18], [5.39, 6.352, 21.282], [7.135, 10.4, 22.817], [3.632, 7.676, 23.015], [1.976, 1.282, 17.339], [8.875, 6.281, 21.149], [8.995, 9.001, 20.86], [5.453, 0.889, 17.777], [0.132, 2.434, 23.01], [3.775, 10.445, 20.724], [1.862, 1.097, 21.123], [7.134, 7.677, 23.014], [8.88, 5.192, 24.774], [1.885, 7.431, 19.407], [5.466, 0.935, 21.291], [1.882, 6.324, 21.153], [5.383, 2.75, 24.827], [3.629, 5.149, 22.821], [0.128, 4.89, 20.668], [7.336, 8.906, 19.03], [7.13, 5.151, 22.819], [3.632, 2.427, 23.013], [5.381, 5.192, 24.777], [3.631, 3.899, 24.404], [8.884, 2.751, 24.83], [1.88, 1.316, 23.299], [4.967, 9.553, 17.703], [5.383, 8.002, 24.828], [7.133, 3.898, 24.402], [1.882, 5.193, 24.784], [1.51, 7.567, 17.368], [2.892, 10.285, 13.675], [4.996, 5.342, 12.887], [8.229, 9.809, 12.362], [1.474, 0.437, 13.52], [2.672, 3.547, 17.817], [0.195, 8.364, 17.31], [10.468, 10.06, 11.358], [0.26, 6.189, 13.049], [3.769, 6.701, 19.172], [2.101, 2.625, 15.396], [2.842, 2.492, 16.726], [7.037, 0.989, 16.331], [8.259, 1.874, 16.079], [0.35, 9.481, 16.303], [6.168, 7.319, 15.203], [8.906, 2.248, 19.338], [9.576, 1.183, 15.705], [6.952, 8.542, 14.528], [3.528, 6.812, 12.958], [9.387, 7.594, 17.258], [7.98, 2.778, 14.822], [2.947, 8.881, 13.134], [0.08, 1.007, 19.202], [0.111, 8.884, 18.847], [4.774, 7.276, 14.635], [9.507, 5.852, 13.911]]}, "structure_after_r2SCAN": {"cell_angstrom": [10.5, 10.5, 30.0], "elements": "Si O Si Si Si O O O O Si O O Si O O O O O Si O O Si O O Si Si O Si O Si O O O O Si O O Si O Si O O O Si Si O Si Si Si O Si O O O Si O O O O O O O O Si O O O O O Si O O O Hf Hf Hf Hf Hf Hf O Hf O Hf O O O O O Hf Hf O O O O Hf O O O Hf O O O O O Hf O O O O Hf Hf Hf Hf O O O O O O O O Hf O Hf O O O Hf O O O O Hf O O O O Hf O Hf O O Hf O O P O O O O P O P O O P O P O P Zr O O Zr O O O O O O O", "tags": "111101100011101111100011001001100010010001111001001111000110010000110111121221211111212122211222211112121211212212112211112112211122112222221222111111111111111111111111111", "positions_angstrom": [[7.426, 8.74, 12.846], [6.034, 9.175, 12.203], [8.104, 5.86, 13.359], [2.147, 7.04, 9.385], [8.864, 7.868, 6.328], [9.199, 1.9, 12.305], [1.164, 5.743, 9.55], [5.533, 2.681, 6.665], [7.373, 4.471, 6.025], [2.384, 2.802, 8.881], [3.566, 10.477, 15.049], [9.48, 4.125, 10.156], [4.488, 4.671, 11.625], [10.433, 10.126, 8.556], [4.406, 9.675, 10.088], [8.822, 0.951, 9.905], [7.848, 7.189, 12.44], [3.216, 1.601, 9.617], [8.063, 7.546, 9.396], [9.747, 3.645, 5.376], [7.304, 3.575, 8.469], [9.928, 2.061, 5.756], [7.982, 4.413, 12.642], [9.459, 8.023, 10.121], [4.35, 5.27, 8.785], [6.373, 3.944, 7.176], [1.738, 8.03, 10.639], [0.784, 9.171, 7.544], [3.167, 4.187, 8.666], [0.532, 4.544, 10.414], [0.428, 5.114, 11.971], [6.188, 0.344, 5.646], [8.029, 0.079, 7.492], [1.421, 7.861, 8.229], [8.087, 2.835, 13.068], [2.064, 2.247, 7.417], [4.922, 0.519, 7.999], [5.299, 1.816, 12.05], [10.311, 8.581, 6.407], [8.949, 4.845, 6.158], [3.718, 6.763, 8.864], [1.711, 6.385, 13.781], [7.227, 6.084, 14.715], [8.475, 4.599, 9.002], [4.543, 0.684, 9.545], [1.906, 10.106, 6.861], [2.13, 1.106, 6.284], [9.255, 0.499, 11.436], [5.07, 1.144, 6.499], [5.334, 5.141, 7.516], [5.416, 8.628, 10.795], [4.542, 7.398, 11.232], [5.662, 1.348, 10.533], [7.821, 5.961, 9.566], [7.746, 10.481, 5.886], [3.649, 1.097, 5.7], [9.071, 6.394, 5.653], [5.153, 4.849, 10.136], [4.366, 3.098, 11.968], [9.815, 1.931, 7.385], [0.899, 1.515, 5.285], [4.432, 0.655, 12.786], [9.45, 4.824, 7.715], [9.256, 0.728, 8.324], [8.181, 7.773, 7.813], [7.981, 8.925, 5.446], [3.035, 5.38, 11.672], [6.668, 2.101, 12.864], [8.751, 1.072, 5.169], [0.226, 8.508, 11.04], [6.75, 8.34, 9.891], [1.251, 3.157, 9.99], [6.119, 9.346, 20.264], [8.068, 9.429, 24.187], [1.768, 1.073, 15.364], [9.818, 6.845, 23.088], [6.315, 1.593, 23.086], [2.72, 2.563, 19.119], [6.316, 6.842, 23.089], [10.539, 7.639, 12.432], [7.873, 5.362, 20.491], [5.172, 2.284, 16.318], [1.06, 10.468, 20.459], [2.985, 9.424, 20.229], [2.815, 10.724, 24.557], [9.773, 1.325, 20.886], [1.071, 5.436, 22.609], [8.035, 6.633, 18.938], [1.067, 9.431, 24.188], [2.816, 6.843, 23.093], [1.063, 10.685, 22.604], [6.567, 7.445, 16.644], [3.081, 4.176, 20.333], [4.564, 10.68, 22.602], [1.067, 4.179, 24.19], [8.068, 2.706, 22.798], [2.814, 3.03, 24.613], [9.461, 4.083, 20.306], [6.478, 8.12, 18.598], [9.227, 3.031, 17.109], [6.252, 4.329, 19.989], [9.818, 8.28, 24.615], [1.061, 6.589, 19.097], [6.316, 10.721, 24.558], [8.007, 10.504, 20.461], [1.068, 7.962, 22.798], [1.022, 3.735, 19.011], [7.924, 1.376, 18.924], [9.814, 10.722, 24.562], [4.706, 5.448, 20.469], [9.818, 1.594, 23.087], [4.567, 9.429, 24.186], [9.732, 7.805, 19.238], [2.816, 8.283, 24.616], [4.702, 1.524, 18.982], [6.322, 6.663, 21.044], [8.068, 10.679, 22.602], [4.566, 7.955, 22.8], [2.815, 1.575, 17.142], [9.808, 6.548, 20.937], [9.914, 9.284, 20.688], [6.306, 1.136, 17.616], [1.066, 2.713, 22.795], [4.687, 10.739, 20.524], [2.776, 1.396, 20.904], [8.068, 7.956, 22.799], [9.814, 5.471, 24.559], [2.778, 7.73, 19.186], [6.381, 1.235, 21.072], [2.791, 6.62, 20.941], [6.317, 3.029, 24.612], [4.563, 5.428, 22.606], [1.049, 5.174, 20.445], [8.224, 9.153, 18.875], [8.064, 5.43, 22.604], [4.566, 2.706, 22.798], [6.314, 5.471, 24.562], [4.565, 4.178, 24.189], [9.818, 3.03, 24.615], [2.814, 1.595, 23.084], [5.828, 9.807, 17.655], [6.317, 8.28, 24.613], [8.067, 4.177, 24.187], [2.816, 5.472, 24.569], [2.372, 7.962, 17.133], [3.329, 10.363, 13.544], [5.224, 5.429, 12.849], [8.407, 9.917, 12.352], [1.976, 0.628, 13.393], [3.6, 3.811, 17.558], [1.026, 8.694, 17.146], [10.633, 10.108, 11.312], [0.43, 6.256, 13.029], [4.637, 6.977, 18.991], [2.953, 2.884, 15.169], [3.718, 2.735, 16.484], [7.867, 1.146, 16.172], [8.962, 2.162, 15.877], [1.022, 9.882, 16.219], [6.434, 7.379, 15.155], [9.794, 2.525, 19.11], [10.304, 1.602, 15.398], [7.221, 8.594, 14.487], [3.744, 6.868, 12.973], [10.254, 7.87, 17.102], [8.452, 3.019, 14.663], [3.231, 8.951, 13.041], [0.969, 1.287, 18.967], [0.98, 9.16, 18.695], [5.021, 7.362, 14.644], [9.69, 5.926, 13.907]]}, "run_times": ["melt and quench of 2 cells with the learned potential PET-MAD, 64 runs (171 atoms): 2,041 to 5,690 s each on 4 vCPUs (AMD EPYC, Intel Xeon).", "r²SCAN relaxation, 128 runs (171 atoms): 149 to 889 s each on 16 vCPUs (AMD EPYC, Intel Xeon).", "HSE06 single point, 4 runs (171 atoms): 454 to 640 s each on 16 vCPUs (AMD EPYC, Intel Xeon)."]}